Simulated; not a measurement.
{"film": "amorphous In–Ga oxide (In:Ga = 1:1)", "defect": "two H in an oxygen vacancy", "method": "Plane-wave PAW DFT in VASP 6.6.1, with the potentials In_d, Ga_d_GW, Zn, O and H, at 450 eV, in a periodic amorphous cell of about 72 metal atoms, made self-consistent at the one k-point (¼, ¼, ¼). Each run begins with a rough one in PBEsol, which in a charged cell gives a BRMIX warning, as it starts from neutral atoms. Every run is a single point at a structure that r²SCAN relaxed in our DFT code, in a cell that a learned potential had quenched. A defect's structure is a minimum from a search about one site. It needn't be the lowest there, nor its charge the stable one. The cell has one defect for about 100 O, and a uniform background cancels any charge. Its O are matched to the perfect film's by the least movement, which also names any vacant site, and a distance from the defect is from the nearest of that site and its H. r²SCAN and LAK are meta-GGAs, and HSE06 is a screened hybrid. A quadrupole coupling, as NMR sees it, is C_Q = eQV_zz/h, where V_zz is the largest principal value in size of the electric field gradient at the nucleus, with the atoms at rest and no spin. η is that tensor's asymmetry, from 0 to 1, and near 1 the sign of C_Q means little. Q is 2.85783 for ²H, −25.58 for ¹⁷O, 772 for ¹¹⁵In, 107 for ⁷¹Ga and 122 for ⁶⁷Zn, in mb (Pyykkö, Mol. Phys. 116, 1328, 2018), the last good to 8%. The cores are frozen, so their polarisation is left out. The atoms described are any H, any hydroxyl's O, the nearest metal to any H on metal and, where electrons are trapped, the nearby metal or pair of metals whose spheres gain most s electrons in r²SCAN. Beside an H, those must also match the metals that hold the electrons in our DFT code. If that leaves no O or no metal, the most changed one is added, which is that within 4 Å whose 1s level the defect moves most, up or down. In, Ga and Zn count as bonded to O within 2.65, 2.35 and 2.5 Å, and to H within 2.45, 2.2 and 2.25, and H to O within 1.3.", "film's_making": "The film is modelled by 8 cubic, periodic and stoichiometric cells of 180 atoms, with no surface and no hydrogen of their own. A learned potential cooled each from a melt, at 10 K/ps from 1,900 to 700 K, at no pressure. r²SCAN relaxed the cells to zero pressure, though a cube keeps a shear stress of about 1 GPa, and aged them: it put a vacancy (neutral, and +2) or a proton at each O, or a hydride beside each metal atom, relaxed, undid that and relaxed again, and kept any form that was over 0.04 eV lower with no O–O or metal–metal bond. A wider search can still find lower ones. A sputtered or ALD film isn't made so, and its structure may differ.", "known_errors": "Against PySCF's r²SCAN with all electrons in 11 small molecules, the gradients at In, Ga and Zn were on average 10 to 12% too small with the usual potentials, and 2 to 4% with semicore ones, which free the next s and p shells. With either they were about 4% too small at O, and 3% too large at H. In four cells of amorphous InGaZnO₄, semicore potentials raised In's by 10%, Ga's by 9% and Zn's by 4%. No value here is corrected for that. In five defects' cells with the usual potentials, a cutoff of 600 eV or four k-points moved an element's in r²SCAN by under 1% on average. No larger cell was tried, and no second code has repeated a film.", "lab_check": "Against seven measured couplings of Zn, Ga and O in crystalline oxides and hydroxides, r²SCAN's median miss was 20%, which misses our bar of 15%, LAK's 20% and HSE06's 18%. r²SCAN's were 20 to 26% too small at three Ga, 43% at the one Zn, and up to 17% too large at three O. With semicore potentials, which we tried afterwards, its median miss was 18%. We found none at In or H, or in a film.", "series": "Quadrupole couplings: pairs of H in oxygen vacancies in amorphous In–Ga oxide (In:Ga = 1:1)", "cell": {"name": "cell 7, site 116", "atoms_with_no_defect": "In36 Ga36 O108", "side_Å": 13.26, "film's_density_g/cm³": 6.02}, "charge": "+2", "hydrogen_is": "one H on metal and a hydroxyl", "metals_about_the_vacant_site_in_the_perfect_film": "Ga3", "atoms_within_4_Å_of_the_defect_or_described_below,_by_their_numbers_in_this_cell,_xyz_in_Å": "the vacant site: 0.19 -0.44 -0.20; H 179: 0.00 0.00 0.00; H 180: 1.22 -1.97 3.46; O 124: 1.24 -1.84 2.47; Ga 60: 0.39 -0.39 1.64; O 158: 1.28 -2.56 5.09; Ga 68: -0.94 1.05 -1.03; O 151: 2.36 -0.59 0.48; O 141: 0.81 -2.16 -1.58; Ga 41: 2.15 -0.80 -1.48; O 149: -2.11 1.44 0.38; Ga 55: 2.83 -2.28 1.44; O 161: -1.32 -0.89 2.20; O 171: 3.91 -2.13 3.05; Ga 48: 0.50 -4.64 2.72; O 106: -1.73 0.00 -2.29; O 133: 0.61 1.15 2.60; O 90: 0.10 2.45 -1.57; In 19: 3.29 -3.57 4.79; O 162: 1.92 0.33 5.16; O 98: 2.25 -4.73 3.35; Ga 39: -2.73 0.01 1.35; Ga 56: 1.94 -1.21 6.32; Ga 54: -0.20 -3.52 5.71; O 95: 2.16 2.26 0.59; O 167: 1.47 -0.12 -3.12; In 15: -2.03 -2.09 -1.99; O 136: -2.98 -1.49 0.21; O 155: -0.61 -3.93 1.44; In 2: 4.11 -0.36 4.24; O 100: -0.99 0.05 5.08; O 99: -0.46 -4.80 4.33; Ga 37: 0.36 1.18 4.52; O 96: 2.10 -3.90 0.68; Ga 50: 0.87 2.85 1.84; O 168: 3.75 -1.75 5.87; In 26: 0.40 -3.95 -0.52; In 32: -2.21 -1.31 4.22; Ga 63: 3.41 0.98 1.03; O 107: 3.19 1.25 -1.95; O 153: -1.86 -2.69 5.78; O 86: 3.62 1.08 2.84; In 33: 2.21 3.01 -1.38; In 4: 0.74 -1.89 -3.88", "nuclei": [{"nucleus": "²H of atom 179", "is": "an H on metal", "neighbours_(and_how_many_O_each_metal_has)": "Ga at 1.73 Å (4 O), Ga at 1.75 Å (3 O); nearest O at 2.48 and 2.58 Å", "C_Q_MHz": {"r²SCAN": 0.075, "LAK": 0.078, "HSE06": 0.079}, "η": {"r²SCAN": 0.17, "LAK": 0.17, "HSE06": 0.16}}, {"nucleus": "²H of atom 180", "is": "a hydroxyl's H", "neighbours_(and_how_many_O_each_metal_has)": "nearest O at 0.997 and 1.74 Å; its O has Ga at 1.87 Å (4 O), Ga at 1.94 Å (5 O)", "C_Q_MHz": {"r²SCAN": 0.199, "LAK": 0.197, "HSE06": 0.199}, "η": {"r²SCAN": 0.08, "LAK": 0.09, "HSE06": 0.08}}, {"nucleus": "¹⁷O of atom 124", "is": "a hydroxyl's O", "neighbours_(and_how_many_O_each_metal_has)": "Ga at 1.87 Å (4 O), Ga at 1.94 Å (5 O); H at 0.997 Å", "from_the_defect_Å": 1.0, "in_the_perfect_film": "Ga at 1.85 Å (4 O), Ga at 1.89 Å (5 O), Ga at 2.05 Å (5 O)", "moved_from_there_Å": 0.4, "in_the_perfect_film_in_r²SCAN": {"C_Q_MHz": 5.18, "η": 0.69}, "C_Q_MHz": {"r²SCAN": 6.38, "LAK": 6.22, "HSE06": 6.53}, "η": {"r²SCAN": 0.89, "LAK": 0.98, "HSE06": 0.87}}, {"nucleus": "⁷¹Ga of atom 60", "is": "the nearest metal to an H on metal", "neighbours": "O at 1.83, 1.87, 1.87 and 2.29 Å; H at 1.73 Å; nearest metal Ga at 3.09 Å", "from_the_defect_Å": 1.73, "in_the_perfect_film": "O at 1.85, 1.88, 1.89 and 1.89 Å; nearest metal Ga at 2.96 Å", "moved_from_there_Å": 0.28, "in_the_perfect_film_in_r²SCAN": {"C_Q_MHz": -10.4, "η": 0.85}, "C_Q_MHz": {"r²SCAN": 9.6, "LAK": 9.6, "HSE06": 10.0}, "η": {"r²SCAN": 0.54, "LAK": 0.55, "HSE06": 0.58}}], "other_atoms_within_4_Å": {"columns": "the atom (and its neighbours), its distance from the defect in Å, C_Q in MHz in the perfect film in r²SCAN, the same here in r²SCAN, LAK and HSE06, and η here in r²SCAN", "rows": ["O 158 (InGa2) 1.74 4.73 -3.31 -3.13 -3.44 0.57", "Ga 68 (3 O and 1 H, was 4 O) 1.75 16.0 26.7 26.9 28.2 0.40", "O 151 (Ga4, was Ga3) 2.28 5.05 2.70 2.62 2.81 0.43", "O 141 (In2Ga) 2.29 4.40 -3.57 -3.30 -3.77 0.78", "Ga 41 (5 O) 2.36 11.4 18.7 18.8 19.4 0.25", "O 149 (InGa2) 2.58 5.61 5.91 5.54 6.13 0.41", "Ga 55 (5 O) 2.60 -21.6 17.9 17.9 18.3 0.78", "O 161 (In2Ga2) 2.72 3.01 3.83 3.61 3.96 0.45", "O 171 (In3Ga) 2.72 -1.79 -1.66 -1.56 -1.73 0.24", "Ga 48 (4 O, was 5 O) 2.86 -28.0 -23.7 -24.0 -24.7 0.72", "O 106 (In2Ga) 2.87 6.15 6.21 5.81 6.48 0.25", "O 133 (Ga3) 2.91 6.31 6.18 5.81 6.38 0.17", "O 90 (InGa2) 2.91 5.36 5.88 5.47 6.11 0.77", "In 19 (6 O) 2.94 60 68 68 73 0.96", "O 162 (InGa3) 2.95 -3.46 -3.30 -3.16 -3.40 0.60", "O 98 (InGa2) 2.95 4.94 5.66 5.36 5.86 0.30", "Ga 39 (4 O) 3.05 12.6 12.1 12.3 12.7 0.24", "Ga 56 (5 O) 3.05 23.8 18.3 18.4 18.9 0.65", "Ga 54 (4 O) 3.08 14.3 14.0 14.2 14.5 0.46", "O 95 (InGa2) 3.18 5.69 5.54 5.20 5.74 0.74", "O 167 (InGa2) 3.19 4.19 3.81 3.51 3.96 0.22", "In 15 (5 O) 3.29 256 218 214 229 0.58", "O 136 (In3Ga) 3.33 -2.26 -2.47 -2.41 -2.49 0.39", "O 155 (In2Ga) 3.36 4.77 5.59 5.19 5.85 0.72", "In 2 (6 O) 3.40 209 193 191 202 0.42", "O 100 (InGa2) 3.40 5.18 5.23 4.81 5.51 0.27", "O 99 (Ga3) 3.40 6.02 5.97 5.54 6.20 0.21", "Ga 37 (4 O) 3.43 16.8 -21.6 -21.7 -22.3 0.91", "O 96 (In2Ga) 3.49 3.69 4.68 4.43 4.89 0.23", "Ga 50 (4 O) 3.51 12.6 13.2 13.2 13.5 0.54", "O 168 (In3Ga) 3.51 1.17 1.40 -1.43 1.44 0.95", "In 26 (5 O) 3.53 240 -235 -232 -248 0.99", "In 32 (5 O) 3.58 365 -364 -361 -383 0.96", "Ga 63 (4 O) 3.70 12.0 18.8 18.9 19.6 0.51", "O 107 (In2Ga2, was In2Ga) 3.86 5.70 3.28 3.07 3.46 0.42", "O 153 (In2Ga) 3.92 5.39 5.28 4.83 5.56 0.72", "O 86 (In2Ga) 3.93 5.67 5.88 5.45 6.13 0.40", "In 33 (6 O) 3.98 72 115 115 122 0.21", "In 4 (5 O) 3.99 130 -173 -171 -183 0.10"]}, "run_times": ["r²SCAN ground state, with core levels and field gradients, in VASP, 2 runs (180 to 181 atoms): 521 to 663 s each on 16 vCPUs (AMD EPYC).", "LAK ground state, with core levels and field gradients, in VASP (181 atoms): 572 s on 16 vCPUs (Intel Xeon).", "HSE06 ground state, with core levels and field gradients, in VASP (181 atoms): 3,322 s on 16 vCPUs (Intel Xeon)."]}